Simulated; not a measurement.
{"formula": "Ti2Se3S", "space_group": "Pm", "property": "electric field gradients and quadrupole couplings", "method": {"name": "r²SCAN+rVV10", "program": "dft", "known_error": "In our tests on 74 crystals, 83 quadrupole couplings of various elements lay typically 10% from the measured ones, and within 25% four times in five, though small ones can be far off."}, "notes": ["The gradients are for atoms at rest. Vzz is the tensor's principal value of largest size. A coupling is the size of eQVzz/h, for the isotope's tabulated quadrupole moment Q (Stone, IAEA, INDC(NDS)-0833, 2021). A site's number counts its element's sites in the structure's order."], "caution": "Some of these results are doubtful; see the notes after them.", "values": {"sites": {"Ti1": {"Vzz_1e21_V_per_m2": -1.85, "asymmetry": 0.41, "Vzz_axis": "along c", "isotope": "49Ti", "quadrupole_coupling_size_MHz": 11.1, "highest_NQR_line_MHz": 2.33}, "Ti2": {"Vzz_1e21_V_per_m2": -2.25, "asymmetry": 0.29, "Vzz_axis": "at 52° to its shortest bond (to S)", "isotope": "49Ti", "quadrupole_coupling_size_MHz": 13.4, "highest_NQR_line_MHz": 2.86}, "Se1": {"Vzz_1e21_V_per_m2": -4.34, "asymmetry": 0.16}, "Se2": {"Vzz_1e21_V_per_m2": 2.14, "asymmetry": 0.73}, "Se3": {"Vzz_1e21_V_per_m2": -5.58, "asymmetry": 0.24}, "S": {"Vzz_1e21_V_per_m2": -0.82, "asymmetry": 0.82, "isotope": "33S", "quadrupole_coupling_size_MHz": 1.38, "highest_NQR_line_MHz": 0.765}}}, "structure": {"cell": {"a": 6.078, "b": 3.509, "c": 6.026, "beta": 89.93}, "sites": [["Ti", "1a", 0, 0, 0], ["Ti", "1b", 0.4925, 0.5, 0.0045], ["Se", "1a", 0.329, 0, 0.2631], ["Se", "1a", 0.6628, 0, 0.7517], ["Se", "1b", 0.8287, 0.5, 0.2585], ["S", "1b", 0.1629, 0.5, 0.7797]], "relaxed_in": "r²SCAN+rVV10", "starting_structure": "a calculated one from the Open Quantum Materials Database"}, "ground_state": {"method": "r²SCAN+rVV10", "program": "dft", "energy_above_hull_meV_per_atom": 1, "magnetic_order": "none"}, "notes_on_the_results": {"notes": ["At Se1, Se2, Se3 and S, a coarser mesh of k-points may change the gradient by up to a quarter, or by 0.04 × 10²¹ V/m² where it is small.", "Where the asymmetry is near 1, Vzz's sign and axis say little."]}, "run_times": {"this_property": ["r²SCAN+rVV10 single point with electric field gradients, 2 runs (6 atoms): 27 s (1,456 k-points) and 37 s (3,000 k-points) on 16 vCPUs (AMD EPYC)."]}}